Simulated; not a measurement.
{"material": "amorphous Si₆₈H₃₂ at 1.885 g/cm³", "nominal_atomic_percent": {"H": 32.0, "Si": 68.0}, "how_its_cells_were_made": "Learned potentials (NEPs) cooled 6 melts of about 131 atoms (starting temperature 2100 to 2400 K) at 4.8 to 330 K/ps, at the stated density. Of several coolings of each, the amorphous one of lowest energy was annealed by the learned potential PET-MAD. The amorphous ones were 6 from NEP89. VASP, in r²SCAN+rVV10 without spin, then relaxed each glass's atoms at 0 K. Springs hindered gas molecules from forming while it was hot. The density is an input. So fast a quench leaves far more dangling bonds than a real film has, and the composition may really crystallise or unmix.", "caution": "Some of these results are doubtful; see the notes after them.", "cell": "Number 4 of 6. One cell's values scatter about the glass's.", "atoms_in_the_cell": {"H": 42, "Si": 89}, "structure": {"method": "A learned potential's quench, last relaxed in r²SCAN+rVV10 by our DFT code.", "cubic_cell_side_angstrom": 13.083, "positions_angstrom": {"H": [[2.5, 9.37, 5.87], [1.64, 0.63, 5.69], [12.63, 8.65, 9.78], [5.75, 9.41, 2.58], [2.9, 6.12, 4.19], [2.65, 11.18, 7.51], [6.88, 8.52, 12.1], [4.47, 12.85, 2.07], [4.65, 10.05, 4.76], [3.25, 0.8, 11.9], [10.95, 10.03, 10.8], [4.8, 2.17, 7.63], [1.7, 9.05, 8.12], [0.98, 10.82, 11.69], [0.31, 10.02, 3.94], [4.89, 8.38, 6.39], [2.42, 6.64, 8.48], [2.99, 11.78, 4.98], [2.34, 2.24, 3.03], [1.52, 7.95, 4.04], [4.09, 1.2, 5.65], [2.87, 11.09, 1.89], [0.59, 1.48, 2.55], [1.28, 0.24, 10.83], [4.3, 13.04, 7.74], [5.43, 7.36, 2.65], [3.36, 8.87, 1.07], [5.46, 9.35, 8.33], [3.74, 6.84, 11.76], [5.85, 4.54, 10.87], [12.13, 11.72, 4.19], [0.96, 12.73, 1.55], [3.64, 4.95, 10.66], [1.74, 0.64, 8.11], [1.84, 8.08, 12.54], [6.8, 6.47, 12.36], [0.92, 2.36, 0.98], [4.82, 1.07, 9.76], [3.83, 6.34, 7.34], [4.82, 12.19, 12.7], [2.06, 2.69, 6.87], [5.51, 7.09, 9.4]], "Si": [[12.27, 11.89, 8.8], [10.32, 6.34, 10.04], [8.63, 8.44, 1.43], [12.23, 1.57, 2.88], [0.87, 8.92, 3.11], [6.06, 1.25, 10.56], [8.73, 3.35, 11.59], [6.68, 6.76, 8.53], [7.98, 9.12, 11.3], [5.67, 5.6, 5.24], [3.39, 3.18, 3.53], [8.82, 1.91, 0.38], [7.28, 2.8, 1.8], [8.5, 2.05, 3.75], [12.52, 2.59, 9.94], [7.44, 12.0, 2.61], [2.32, 6.71, 12.21], [7.91, 0.92, 9.17], [6.41, 3.37, 11.62], [6.98, 11.02, 10.46], [12.33, 7.73, 1.9], [1.12, 5.94, 8.4], [12.69, 10.66, 6.74], [12.89, 4.03, 11.7], [0.66, 6.0, 10.73], [11.34, 4.5, 0.68], [4.94, 1.75, 4.54], [4.46, 11.51, 4.95], [9.78, 5.37, 12.16], [9.74, 12.01, 12.44], [12.91, 0.35, 10.52], [9.79, 7.67, 5.06], [11.69, 0.26, 12.58], [9.86, 5.13, 2.5], [0.53, 10.25, 13.01], [8.94, 12.2, 10.24], [7.19, 9.64, 2.88], [7.73, 8.83, 5.1], [12.07, 3.0, 4.69], [7.98, 6.47, 0.19], [10.23, 7.41, 2.81], [7.33, 0.49, 6.95], [0.03, 5.53, 2.12], [12.13, 7.62, 10.75], [9.11, 12.3, 6.1], [9.77, 9.09, 8.09], [11.48, 12.46, 3.07], [9.98, 3.81, 4.36], [11.48, 8.52, 6.58], [10.51, 10.7, 9.54], [5.24, 3.01, 0.5], [7.38, 4.43, 6.17], [1.29, 1.41, 6.92], [3.92, 5.03, 6.66], [12.78, 12.08, 1.1], [8.55, 7.73, 9.52], [10.97, 3.06, 8.3], [1.53, 3.23, 13.03], [2.26, 9.8, 1.45], [6.97, 4.41, 8.42], [6.29, 10.58, 8.27], [11.9, 8.66, 12.84], [3.45, 3.55, 10.19], [4.78, 3.52, 8.25], [12.08, 1.76, 6.65], [1.83, 10.04, 7.01], [11.09, 2.15, 0.87], [9.45, 5.45, 5.98], [9.74, 9.67, 12.83], [2.1, 5.26, 0.96], [5.34, 12.88, 3.28], [5.35, 12.27, 7.01], [6.14, 7.57, 6.3], [9.24, 12.86, 3.79], [7.89, 12.82, 0.44], [8.2, 10.27, 6.86], [6.11, 12.51, 12.03], [10.87, 5.33, 7.87], [1.3, 3.82, 9.36], [11.32, 12.64, 6.82], [8.8, 3.03, 9.27], [4.14, 4.58, 1.84], [12.63, 6.39, 6.72], [2.44, 4.86, 4.87], [7.0, 2.26, 5.48], [7.6, 5.08, 1.99], [0.13, 5.06, 4.63], [3.43, 2.24, 12.2], [5.67, 5.93, 2.96]]}}, "density": {"method": "It's an input.", "g_per_cm3": 1.89}, "pressure": {"method": "The static pressure at that density, in r²SCAN+rVV10 by our DFT code.", "known_error": "It was within 1.5 GPa of VASP's in 19 films. It depends on the quench, and isn't a prediction of a deposited film's stress.", "gpa": 1.3}, "thermal_conductivity": {"method": "Calculated by the harmonic theory of Allen and Feldman, in r²SCAN+rVV10 without spin, by our plane-wave PAW DFT code. That relaxed the cell's atoms again at its volume, to 0.003 eV/Å, and found its force constants by perturbation theory, at 500 eV and the k-point (¼, ¼, ¼). They were interpolated to 4×4×4 wavevectors, with the long-ranged forces of the Born charges. A mode's diffusivity sums its couplings to the others by the heat flux, and we gave that sum's delta function a Gaussian's standard deviation of 1.1 meV, which is four spacings of the lower half of the modes. The modes have Bose–Einstein statistics, and the structure is frozen at every temperature. Anharmonicity, the long free paths of sound waves, any electrons' heat and a film's interfaces are left out.", "known_error": "It failed its check, and can read far too low. For 17 films of silicon nitride, silicon and carbon at room temperature, it gave a median 0.7 of the measured value, and 0.4 to 1.0 for eight in ten. It told them apart no better than one constant does. Hydrogenated silicon came out at a third of the measured value, and a bulk diamond-like carbon at under a tenth. Three carbon films read 0.8 to 1.5 at room temperature, and 0.4 to 0.9 at 100 K.", "at_300_k_w_per_m_k": 0.475, "along_x_y_and_z_at_300_k_w_per_m_k": [0.351, 0.51, 0.563], "by_temperature_w_per_m_k": {"100 K": 0.297, "150 K": 0.377, "200 K": 0.425, "250 K": 0.455, "300 K": 0.475, "400 K": 0.498, "500 K": 0.51, "600 K": 0.517}}, "dielectric_response": {"method": "Perturbation theory in r²SCAN+rVV10 by our DFT code, on a shifted 2×2×2 mesh, with the ions' part from the harmonic modes at Γ. One soft mode can dominate that part in a cell.", "known_error": "These weren't checked against measurements, and defect levels in a quenched cell's gap can inflate them. In 16 cells the electronic constant was a median 7% above that of a method in VASP, and the static one 11%.", "electronic_dielectric_constant": 9.7, "static_dielectric_constant": 10.8, "mean_born_charges_e": {"H": -0.55, "Si": 0.26}}, "notes_on_the_results": {"caution": ["Some or all of this glass's cells have partly unmixed, into domains about as wide as a cell. So the values can depend on the cell's size, and needn't be a uniform glass's."]}, "run_times": ["r²SCAN+rVV10 relaxation, perturbation theory with a field and Allen–Feldman sums in our DFT code (131 atoms): 2,069 s on 16 vCPUs (AMD EPYC)."]}